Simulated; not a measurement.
{"formula": "Y5Co2Te2", "space_group": "Cmcm", "property": "magnetic ground state among collinear orders", "method": {"name": "r²SCAN+rVV10", "program": "dft", "known_error": "On metals of V to Ni other than oxides and halides in our tests, it told rightly whether a magnet has a net moment or is an antiferromagnet in 82 of 96, made strong magnets' net moments 14% too large on average, and gave moments to 13 of 22 that have no magnetic order. Its competing phases and elements may have used any of our builds. Put on one zero, their energies agreed within 0.13 meV per atom in nine of ten, but about one magnetic run in fifty ended in another state."}, "notes": ["The moments are spins alone, and a site's is that within a sphere whose radius is about 0.4 of its atom's shortest bond.", "A label such as Y1 counts that element's sites, in the structure's order.", "The values with spin–orbit coupling rest on a further run, with no atom moved and the spins started along c. All the others leave it out.", "Moments that are too large can reverse the polarisation's sign, as they do in iron.", "In our tests, without rVV10, r²SCAN made most magnetic metals' net moments too large, a few by over half. A weak moment can be several times too large, and even a large one may not be real."], "caution": "Some of these results are doubtful; see the notes after them.", "structure": {"cell": {"a": 3.956, "b": 15.111, "c": 14.981}, "sites": [["Y", "4c", 0, 0.1037, 0.25], ["Y", "8f", 0, 0.2442, 0.6269], ["Y", "8f", 0, 0.4614, 0.1205], ["Co", "4c", 0, 0.3272, 0.25], ["Co", "4c", 0, 0.9029, 0.25], ["Te", "8f", 0, 0.1168, 0.0389]], "relaxed_in": "r²SCAN+rVV10", "starting_structure": "a calculated one from the Materials Project"}, "values": {"magnetic_order": "ferrimagnetic", "kind_of_order_is_decided_in_this_method": true, "net_moment_μB_per_formula_unit": 0.2, "magnetisation_T": 0.011, "site_moments_μB": {"Y1": -0.27, "Y2": -0.15, "Y3": -0.18, "Co1": 1.43, "Co2": 1.4}, "spin_polarisation_at_fermi_level_percent": -4, "with_spin_orbit": {"sizes_of_spin_moments_μB": {"Y": {"from": 0.15, "to": 0.28}, "Co": 1.4}, "net_spin_moment_μB_per_formula_unit": 0.11}, "without_it_on_the_same_k_points": {"sizes_of_spin_moments_μB": {"Y": {"from": 0.15, "to": 0.28}, "Co": 1.41}, "net_spin_moment_μB_per_formula_unit": 0.11}, "list_of_orders": [{"order": "parallel spins on Co1 and Co2", "energy_meV_per_magnetic_atom": 0}, {"order": "spins opposed in none of the Co1–Co2 pairs at 2.29 Å, none at 6.41 Å and half of the Co2–Co2 pairs at 8.04 Å", "energy_meV_per_magnetic_atom": 5.5}, {"order": "spins opposed in none of the Co1–Co2 pairs at 2.29 Å, none at 6.41 Å and all of the Co2–Co2 pairs at 8.04 Å", "energy_meV_per_magnetic_atom": 7.3}, {"order": "spins opposed in all of the Co1–Co2 pairs at 2.29 Å, none at 6.41 Å and none of the Co2–Co2 pairs at 8.04 Å (0.5 μB on Co)", "energy_meV_per_magnetic_atom": 143}]}, "ground_state": {"method": "r²SCAN+rVV10", "program": "dft", "energy_above_hull_meV_per_atom": 0}, "notes_on_the_results": {"notes": ["By their coarse meshes of k-points, the list's energies can be several meV off.", "The polarisation is averaged over about 0.1 eV, and is negative since it favours the minority spin.", "The sites' moments are largely cancelled by an opposed spin that is spread over the other atoms and between them.", "This is the lowest state found from 19 collinear starts. The list's distances and energies, per Co, are from rougher runs with fewer k-points, on the structure relaxed from parallel spins. With the two compared states relaxed and with the full k-points, the best other state whose large spins aren't parallel lies 5.0 meV per Co higher. The list leaves out further states, from +10.0 up."]}}